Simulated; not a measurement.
{"formula": "Rh4IrCu", "space_group": "C2/m", "property": "magnetic ground state among collinear orders", "method": {"name": "r²SCAN", "program": "dft", "known_error": "On metals with no moment on V to Ni or in an f shell in our tests, it told rightly whether a magnet has a net moment or is an antiferromagnet in 4 of 7, gave moments to 7 of 18 that have no magnetic order, and made weak magnets' moments several times too large. Its competing phases and elements may have used any of our builds. Put on one zero, their energies agreed within 0.13 meV per atom in nine of ten, but about one magnetic run in fifty ended in another state."}, "notes": ["The moments are spins alone, and a site's is that within a sphere whose radius is about 0.4 of its atom's shortest bond.", "A label such as Rh1 counts that element's sites, in the structure's order.", "The values with spin–orbit coupling rest on a further run, with no atom moved and the spins started along c. All the others leave it out.", "The polarisation is averaged over about 0.1 eV."], "caution": "Some of these results are doubtful; see the notes after them.", "values": {"magnetic_order": "ferromagnetic", "kind_of_order_is_decided_in_this_method": false, "net_moment_μB_per_formula_unit": 0.19, "magnetisation_T": 0.028, "site_moments_μB": {"Rh1": 0.04, "Rh2": 0.06}, "spin_polarisation_at_fermi_level_percent": 1, "with_spin_orbit": {"net_spin_moment_μB_per_formula_unit": 0.28}, "without_it_on_the_same_k_points": {"net_spin_moment_μB_per_formula_unit": 0.46}, "list_of_orders": [{"order": "parallel spins", "energy_meV_per_magnetic_atom": 0}, {"order": "no moments", "energy_meV_per_magnetic_atom": 0.3}]}, "structure": {"cell": {"a": 8.861, "b": 2.687, "c": 7.533, "beta": 115.17}, "sites": [["Rh", "4i", 0.3321, 0, 0.6635], ["Rh", "4i", 0.3354, 0, 0.1684], ["Ir", "2a", 0, 0, 0], ["Cu", "2c", 0, 0, 0.5]], "relaxed_in": "r²SCAN", "starting_structure": "a calculated one from the Alexandria database"}, "ground_state": {"method": "r²SCAN", "program": "dft", "energy_above_hull_meV_per_atom": 47}, "notes_on_the_results": {"notes": ["By their coarse meshes of k-points, the list's energies can be several meV off.", "The magnetic order is undecided, since the lowest states are too close to rank with confidence. The values are for one of them. DFT often gives a metal weak moments that the real one lacks, so this one's may not be real.", "This is the lowest state found from eight collinear starts. The list's distances and energies, per Rh, are from rougher runs with fewer k-points, on the structure relaxed from parallel spins. With the two compared states relaxed and with the full k-points, the best other state lies within 0.1 meV per Rh of it.", "Its states at the Fermi level have no value with spin–orbit coupling, since the ground state and the further runs with it and without it don't all have the same net moment, which may or may not be the coupling's doing."]}}